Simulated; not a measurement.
{"formula": "AcPdRuO6", "space_group": "P-31c", "property": "Mössbauer parameters", "of": {"nucleus": "99Ru"}, "method": {"name": "r²SCAN", "program": "dft", "known_error": "In our tests its isomer shifts missed 11 measured ones by 0.06 mm/s on average, of a range of 1.9."}, "notes": ["The parameters are for atoms at rest. Velocities are for the γ ray of 89.4 keV. The coupling is eQVzz, for the excited level's tabulated quadrupole moment Q of +231 mb (Stone, IAEA, INDC(NDS)-0833, 2021).", "The hyperfine field rests on the calculated magnetic order, leaves out its orbital and dipolar parts, which can be as large, and isn't given as a value. In our tests on two oxides, with parallel spins, it was 0.9 and 2.9 times the measured one.", "The isomer shift is against Ru metal, from the density at the nucleus by a straight line that is fitted to the measured shifts of 11 sites. Four of those are complex ions, which we calculated in salts of our own choice. We haven't compared this nucleus's calculated couplings with measured ones.", "The gradients are those of the magnetic state, whose order, uneven filling of the orbitals or slight distortion can give a site a gradient or an asymmetry that the structure's symmetry forbids.", "The gradient at Ru depends on how its open d shell is filled, which spin–orbit coupling, left out here, can change. In our tests on four salts of Fe with nearly degenerate d orbitals, the splittings were mostly 1.6 to 3 times too large.", "The remaining notes are on the crystal's structure and ground state.", "The magnetic orders were compared without spin–orbit coupling, which is strong on Ru, and can change which is lowest.", "r²SCAN can choose the wrong magnetic order, or give one to a crystal that really has none."], "caution": "The crystal's structure or ground state is in some doubt; see the notes after the results.", "structure": {"cell": {"a": 5.214, "c": 10.753}, "sites": [["Pd", "2c", "1/3", "2/3", 0.25], ["Ac", "2b", 0, 0, 0], ["Ru", "2d", "2/3", "1/3", 0.25], ["O", "12i", 0.0068, 0.3745, 0.6488]], "relaxed_in": "r²SCAN", "starting_structure": "a calculated one from the Alexandria database"}, "values": {"sites": {"Ru": {"isomer_shift_mm_per_s": 0.07, "quadrupole_coupling_mm_per_s": 0.28, "Vzz_1e21_V_per_m2": 3.57, "asymmetry": 0, "Vzz_axis": "along c", "contact_hyperfine_field_T": null}}}, "ground_state": {"method": "r²SCAN", "program": "dft", "energy_above_hull_meV_per_atom": 0, "magnetic_order": "antiferromagnetic"}, "notes_on_the_results": {"notes": ["At Ru the calculation gives a contact hyperfine field of size 47.6 T.", "By Löwdin's projections, Ru's d orbitals hold 5.95 electrons, and dxy + dx²−y² − (dxz + dyz)/2 − dz² is +0.04, with z along the axis of Vzz. These counts move charge from anions to cations, so they compare only between sites with like neighbours, and to about 0.03 electron. A positive imbalance makes Vzz more positive, but uneven p orbitals, which aren't counted, often outweigh it.", "The remaining notes are on the crystal's structure and ground state.", "Without a U, the gap in r²SCAN of a compound with moments on an open d shell can be several times too narrow."]}, "run_times": {"this_property": ["r²SCAN single point with electric field gradients (18 atoms, 196 k-points, spin-polarised): 30 s on 16 vCPUs (Intel Xeon).", "r²SCAN single point (18 atoms, 196 k-points, spin-polarised): 38 s on 16 vCPUs (Intel Xeon).", "Together these used 18 vCPU-minutes."]}}